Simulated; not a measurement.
{"formula": "Ba2UTiS6", "space_group": "C2/m", "property": "Bader charges", "method": {"name": "r²SCAN+rVV10, with Bader's analysis of the density", "program": "our DFT code", "known_error": "In our tests on over 100 crystals, our DFT code's and VASP's mean charges of an element differed by 0.01 e in the median, and by about 0.3 e at most, in perchlorates, where our DFT code's match a calculation with all the electrons."}, "notes": ["A Bader charge is not an oxidation state: in a salt it's usually smaller, and in an alloy it also counts how the atoms share the space.", "Our own script averages the atoms' charges, and gives any maximum of the density on a bond between two like atoms of a non-metal or metalloid to those atoms.", "Electrons between the atoms, as in an electride, count as an atom's unless the density has a maximum there.", "The values leave out spin–orbit coupling.", "The remaining notes are on the crystal's structure and ground state.", "A partly filled 5f shell has several states in r²SCAN, and a calculation can end in one that is up to 0.1 eV per atom above the lowest, with another gap and another ranking of the magnetic orders.", "The ground state's moments on uranium are the spins alone, without the orbital moments that spin–orbit coupling brings. The real moments on uranium, and their order, may be quite different, or they may vanish.", "r²SCAN puts the filled 5f levels of uranium too high and the empty ones too low, which can close a gap, and then makes its magnetic order unreliable.", "Without a U, r²SCAN+rVV10 can turn an insulating sulfide or selenide with moments into a metal, as r²SCAN did GaV₄S₈ in our tests, though most such metals had no gap in HSE06 either.", "r²SCAN+rVV10 can give a metal moments that are too large, or that the real one lacks, and can choose the wrong order."], "values": {"mean_charges_e": {"Ba": 1.54, "U": 2.1, "Ti": 1.81, "S": -1.16}, "mean_basin_volumes_Å3": {"Ba": 26.8, "U": 18.0, "Ti": 9.2, "S": 27.7}}, "structure": {"cell": {"a": 12.164, "b": 7.008, "c": 7.139, "beta": 125.65}, "sites": [["Ba", "4i", 0.2484, 0, 0.7441], ["U", "2a", 0, 0, 0], ["Ti", "2d", 0, 0.5, 0.5], ["S", "4i", 0.2587, 0, 0.1952], ["S", "8j", 0.0338, 0.257, 0.2925]], "relaxed_in": "r²SCAN+rVV10", "starting_structure": "a calculated one from the Alexandria database"}, "ground_state": {"method": "r²SCAN+rVV10", "program": "our DFT code", "energy_above_hull_meV_per_atom": 30, "magnetic_order": "ferromagnetic"}, "run_times": {"this_property": ["Our DFT code, r²SCAN+rVV10 single point with Bader charges (10 atoms, 384 k-points, spin-polarised): 1.7 min on 16 vCPUs (Intel Xeon)."]}}